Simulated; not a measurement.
{"formula": "MgSc2Se4", "space_group": "Fd-3m", "property": "quasiparticle band gap", "method": {"name": "G₀W₀ from r²SCAN, without phonons or spin–orbit coupling, but for the values that name the coupling", "program": "dft", "known_error": "In our tests on 44 semiconductors without heavy atoms, none an oxide, G₀W₀ from r²SCAN missed the measured band gap by 0.15 eV on average, and was more often too wide."}, "notes": ["For the gap with spin–orbit coupling, each band edge is moved as the coupling moves it in r²SCAN.", "Excitons absorb light below this gap: by some tens of meV in a covalent semiconductor, by up to several tenths of an eV in an oxide, and by 1 to 4 eV where molecular ions or separate groups, such as NO₂⁻ or VO₄³⁻, hold them.", "The DFT code gives the quasiparticle levels, and our own scripts extrapolate them in plane waves and k-points and interpolate them onto a denser mesh of k-points."], "caution": "The crystal's structure or ground state is in some doubt; see the notes after the results.", "values": {"band_gap_eV": 2.78, "gap_type": "direct", "valence_top_at": "Γ", "conduction_bottom_at": "Γ", "least_direct_gap_eV": 2.78, "numerical_error_eV": 0.08, "quasiparticle_weight_at_valence_top": 0.77, "quasiparticle_weight_at_conduction_bottom": 0.75, "gap_between_the_same_states_in_r²SCAN_eV": 1.53, "gap_between_the_same_states_with_bare_exchange_eV": 9.2, "band_gap_with_spin_orbit_eV": 2.64, "least_direct_gap_with_spin_orbit_eV": 2.64}, "measured": ["Measured: band gap 2.3 eV (powder, optical absorption).", "Measured: optical gap 2.3 eV (a weak edge, below a stronger one near 2.8 eV, at 295 K, from a Tauc plot of absorption, on a powder)."], "structure": {"origin_choice": 2, "cell": {"a": 11.176}, "sites": [["Mg", "8a", 0.125, 0.125, 0.125], ["Sc", "16d", 0.5, 0.5, 0.5], ["Se", "32e", 0.2575, 0.2575, 0.2575]], "relaxed_in": "r²SCAN", "starting_structure": "a calculated one from the Materials Project"}, "ground_state": {"method": "r²SCAN", "program": "dft", "energy_above_hull_meV_per_atom": 0, "band_gap_eV": 1.53, "magnetic_order": "none"}, "notes_on_the_results": {"notes": ["On 16 k-points, with the screening and the empty bands cut off at 100 eV, G₀W₀'s gap is an unconverged 2.55 eV. Extrapolating the mesh, from 8 and 16 points, changes that by +0.07 eV. Extrapolating the basis, by runs with harder PAW files and cutoffs of up to 260 eV on a coarser mesh, and by a remainder that is fitted to higher cutoffs in small cells, changes it by +0.15 eV. The numerical error is about ±0.08 eV, mostly from the k-mesh.", "The remaining notes are on the crystal's structure and ground state.", "Learned potentials relaxed some other structures of this formula and put them higher, and DFT didn't calculate them, so one may still be lower."]}, "run_times": {"this_property": ["G₀W₀@r²SCAN quasiparticle energies with their ground state, 5 runs (14 atoms): from 8 s (1 k-point, 888 bands, 100 eV screening cutoff) to 31 s (16 k-points, 888 bands, 100 eV screening cutoff) on 4 vCPUs (AMD EPYC), summing to 91 s.", "G₀W₀@r²SCAN quasiparticle energies with their ground state (14 atoms, 1 k-point, 3,418 bands, 260 eV screening cutoff): 30 s on 16 vCPUs (AMD EPYC).", "r²SCAN single point with band energies (14 atoms, 3×3×3 k-mesh, bands at 1 k-point): 6 s on 4 vCPUs (AMD EPYC).", "r²SCAN+SOC single point with band energies (14 atoms, 3×3×3 k-mesh, with a search for the band edges over many further k-points): 11 s on 16 vCPUs (AMD EPYC).", "Together these used 17 vCPU-minutes."]}}